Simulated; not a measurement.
{"formula": "Cs2Cu3ZnF12", "space_group": "R-3m", "property": "band gap", "method": {"name": "HSE06, without phonons or spin–orbit coupling", "program": "dft", "known_error": "In our tests HSE06 left no gap in two magnets that are measured to have one of about 1 eV or more."}, "notes": ["The calculation keeps the crystal's symmetry, so it could miss a gap that needs orbitals or charges to order, or atoms to pair.", "The remaining notes are on the crystal's structure and ground state.", "Without a U, r²SCAN can turn an insulating oxide or halide with moments into a metal.", "r²SCAN can give a metal moments that are too large, or that the real one lacks, and can choose the wrong order."], "caution": "The crystal's structure or ground state is in some doubt; see the notes after the results.", "values": {"band_gap_eV": 0.0}, "structure": {"cell": {"a": 7.265, "c": 17.558}, "sites": [["Cs", "6c", 0, 0, 0.3762], ["Cu", "9d", 0.5, 0, 0.5], ["Zn", "3a", 0, 0, 0], ["F", "18h", 0.1279, 0.8721, 0.1861], ["F", "18h", 0.1343, 0.8657, 0.938]], "relaxed_in": "r²SCAN", "starting_structure": "a guess, made by putting other elements into another crystal's structure, and relaxing or resizing it with learned potentials"}, "ground_state": {"method": "r²SCAN", "program": "dft", "energy_above_hull_meV_per_atom": 0, "band_gap_eV": 0.0, "magnetic_order": "ferrimagnetic", "kind_of_order_is_decided_in_this_method": false}, "notes_on_the_results": {"notes": ["It isn't counted as a half-metal in HSE06: the majority spin has a gap of 2.04 eV, but the Fermi level lies at or beyond its upper edge.", "The remaining notes are on the crystal's structure and ground state.", "The crystal's relaxation began in space group R-3 with 18 atoms in the primitive cell, and ended within 0.03 Å of the higher symmetry of space group R-3m.", "The magnetic order is undecided, since the lowest states are too close to rank with confidence.", "In its magnetic order, a distortion strains the crystal by up to 1.0% and shifts atoms by up to 0.02 Å, which is averaged out in the structure that is given.", "The ground state's Fermi level lies about 0.4 eV above a gap of about 0.4 eV, with 1 electron between them for every 18 atoms."]}, "run_times": {"this_property": ["HSE06 single point with band energies, 2 runs (18 atoms, 4×4×4 k-mesh, bands at 3 k-points, spin-polarised): 78 s to 2.0 min each on 32 vCPUs (Intel Xeon).", "PBEsol+U single point, 2 runs (18 atoms, 12 k-points, spin-polarised): 16 to 17 s each on 4 vCPUs (Intel Xeon).", "PBEsol+U search for the lowest filling of the orbitals (18 atoms, 12 k-points, spin-polarised, light settings): 29 s on 4 vCPUs (Intel Xeon).", "Together these used 1.8 vCPU-hours."]}}